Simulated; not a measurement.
{"formula": "Na4AgBr5", "space_group": "R-3m", "property": "Bader charges", "method": {"name": "r²SCAN+rVV10, with Bader's analysis of the density", "program": "our DFT code", "known_error": "In our tests on over 100 crystals, our DFT code's and VASP's mean charges of an element differed by 0.01 e in the median, and by about 0.3 e at most, in perchlorates, where our DFT code's match a calculation with all the electrons."}, "notes": ["Sites are numbered by element in the order of the structure's list, and are given only where an element's atoms differ by 0.05 e or more.", "A Bader charge is not an oxidation state: in a salt it's usually smaller, and in an alloy it also counts how the atoms share the space.", "Our own script averages the atoms' charges, and gives any maximum of the density on a bond between two like atoms of a non-metal or metalloid to those atoms.", "The remaining notes are on the crystal's structure and ground state.", "r²SCAN+rVV10 puts Cu's and Ag's filled d levels too high, so such a compound's gap is typically 1 to 2 eV too narrow, and can close."], "values": {"mean_charges_e": {"Na": 0.87, "Ag": 0.53, "Br": -0.8}, "charges_of_unlike_sites_e": {"Br1": -0.87, "Br2": -0.87, "Br3": -0.7}, "mean_basin_volumes_Å3": {"Na": 9.4, "Ag": 20.1, "Br": 38.8}}, "structure": {"cell": {"a": 4.157, "c": 50.525}, "sites": [["Na", "6c", 0, 0, 0.2004], ["Na", "6c", 0, 0, 0.3987], ["Ag", "3a", 0, 0, 0], ["Br", "3b", 0, 0, 0.5], ["Br", "6c", 0, 0, 0.0991], ["Br", "6c", 0, 0, 0.3016]], "relaxed_in": "r²SCAN+rVV10", "starting_structure": "a calculated one from the Alexandria database"}, "ground_state": {"method": "r²SCAN+rVV10", "program": "our DFT code", "energy_above_hull_meV_per_atom": 6, "magnetic_order": "none"}, "run_times": {"this_property": ["Our DFT code, r²SCAN+rVV10 single point with Bader charges (10 atoms, 196 k-points): 33 s on 4 vCPUs (Intel Xeon)."]}}